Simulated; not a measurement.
{"formula": "MnGe2F6", "space_group": "C2/c", "property": "refractive index and optical absorption", "method": {"name": "r²SCAN+U by independent particles, moved to HSE06's gap, without excitons, local fields, phonons or spin–orbit coupling", "program": "dft", "known_error": "We have no test on magnets, and in our tests on 54 other crystals with direct gaps over 1.2 eV, it missed the refractive index measured below the gap by 3% on average."}, "notes": ["In a magnet one shift for all transitions is crude, and those within an ion's own shell, which colour many such crystals, are missing.", "The onsets share the error of HSE06's gap. We have no test on such salts of divalent manganese, and in our tests on ten ionic halides without moments, to which it gave 4 to 6 eV, HSE06 was 1.1 to 2.6 eV narrower than the measured band gap.", "The remaining notes are on the crystal's structure and ground state.", "In our tests on five chlorides and bromides, the gap in r²SCAN with a U was up to 1.5 eV too narrow. We have tested no fluoride, whose gap may be several eV too narrow.", "r²SCAN+U can choose the wrong magnetic order, or give one to a crystal that really has none."], "caution": "The crystal's structure or ground state is in some doubt; see the notes after the results.", "values": {"refractive_index_at_long_wavelengths": 1.66, "electronic_permittivity": 2.74, "refractive_index_at_589_nm": 1.68, "refractive_index_at_589_nm_by_polarisation": {"at 6° from c": 1.66, "along b": 1.67, "nearly perpendicular to the bc plane": 1.71}, "birefringence_at_long_wavelengths": 0.043, "birefringence_at_589_nm": 0.052, "abbe_number": 33, "onset_of_direct_absorption_at_1_per_μm_eV": 5.25, "onset_above_band_gap_eV": 0.13, "onset_of_direct_absorption_at_10_per_μm_eV": 5.45, "direct_absorption_at_589_nm_per_μm": 0, "efficiency_of_an_ideal_solar_cell_0.5_μm_thick_by_direct_absorption_percent": 0.0}, "structure": {"cell": {"a": 9.235, "b": 10.943, "c": 5.589, "beta": 107.5}, "sites": [["Mn", "4e", 0, 0.0833, 0.25], ["Ge", "8f", 0.1529, 0.3759, 0.138], ["F", "8f", 0.1189, 0.3574, 0.4438], ["F", "8f", 0.1249, 0.0662, 0.6338], ["F", "8f", 0.1455, 0.2032, 0.1234]], "relaxed_in": "r²SCAN+U (U = 1.7 eV on Mn)", "starting_structure": "a calculated one from the Alexandria database"}, "ground_state": {"method": "r²SCAN+U", "program": "dft", "energy_above_hull_meV_per_atom": 120, "magnetic_order": "ferromagnetic", "kind_of_order_is_decided_in_this_method": false}, "notes_on_the_results": {"notes": ["Every transition is moved up by 0.93 eV, which makes the least direct gap 5.14 eV, as in HSE06. That is also its band gap, to within 0.02 eV.", "The transition across r²SCAN+U's least direct gap, at Γ, is weak: its Kane energy 2|p|²/m is 0.42 eV, as a mean over polarisations. The first transition at that point whose mean Kane energy is 1 eV or more lies 0.85 eV higher.", "Some polarisation reaches 1 per μm at 5.15 eV, and at 5.60 eV all of them do, a spread of 0.44 eV. The first polarisation lies along b and the last at 26° from c, 90° apart.", "Up to 12 eV, the mean ε₂, smoothed by 0.1 eV, has peaks of 3.1 at 6.4 eV and 2.6 at 10.0 eV.", "The remaining notes are on the crystal's structure and ground state.", "Another structure of this formula, one built by analogy with a form of MnGe₂O₆, in space group P2_1/c, lies 70 meV per atom below the crystal.", "The magnetic order is undecided, since the lowest states are too close to rank with confidence.", "The gap depends on the order: in r²SCAN+U and on the same k-points, another state, with opposed spins and no net moment, has a gap that is 0.18 eV wider."]}, "run_times": {"this_property": ["HSE06 single point with band energies (18 atoms, 24 k-points, bands at 5 k-points, spin-polarised): 38 s on 16 vCPUs (AMD EPYC).", "r²SCAN+U single point with independent-particle optics (18 atoms, 168 k-points, 84-point k-mesh for the optics, 157 bands, k·p interpolation between the k-points, spin-polarised): 56 s on 16 vCPUs (AMD EPYC).", "r²SCAN+U single point with independent-particle optics (18 atoms, 168 k-points, 1 k-point for the optics, 43 empty bands, spin-polarised): 49 s on 16 vCPUs (AMD EPYC).", "Together these used 38 vCPU-minutes."]}}